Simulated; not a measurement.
{"formula": "MoTe2", "space_group": "Pmn2_1", "property": "band gap", "method": {"name": "HSE06, without phonons or spin–orbit coupling, but for the values that name the coupling", "program": "dft", "known_error": "In our tests HSE06 closed several narrow gaps, of up to 0.3 eV, and an optical one of 0.75 eV. A zero can also be false where the real crystal has a lower symmetry."}, "notes": ["The calculation keeps the crystal's symmetry, so it could miss a gap that needs orbitals or charges to order, or atoms to pair."], "values": {"band_gap_eV": 0.0, "band_gap_with_spin_orbit_eV": 0.0}, "measured": ["Measured on MoTe2 (P63/mmc): band gap 0.85 eV (ionic gate spectroscopy).", "Measured on MoTe2 (2H hexagonal, P63/mmc): band gap 0.83 eV.", "Measured on MoTe2 (phase not stated): band gap 1.0 eV (bulk)."], "structure": {"cell": {"a": 3.494, "b": 6.324, "c": 14.144}, "sites": [["Mo", "2a", 0, 0.0423, 0], ["Mo", "2a", 0, 0.5978, 0.4857], ["Te", "2a", 0, 0.2053, 0.3905], ["Te", "2a", 0, 0.3014, 0.8477], ["Te", "2a", 0, 0.6495, 0.095], ["Te", "2a", 0, 0.8554, 0.638]], "relaxed_in": "r²SCAN+rVV10", "starting_structure": "a calculated one from the Alexandria database"}, "ground_state": {"method": "r²SCAN+rVV10", "program": "dft", "energy_above_hull_meV_per_atom": 15, "band_gap_eV": 0.0, "band_gap_with_spin_orbit_eV": 0.0, "magnetic_order": "none"}, "notes_on_the_results": {"notes": ["The valence and conduction bands overlap, by at least 0.06 eV.", "When HSE06 is made self-consistent with spin–orbit coupling, any gap is still under 0.05 eV.", "The remaining notes are on the crystal's structure and ground state.", "The crystal lies 15 meV per atom above another structure of this formula, a measured one (COD 9009147) in space group P6_3/mmc."]}, "run_times": {"this_property": ["HSE06 single point with band energies (12 atoms, 64 k-points, bands at 6 k-points): 91 s on 16 vCPUs (AMD EPYC).", "HSE06 single point (12 atoms, 64 k-points): 3.5 min on 16 vCPUs (AMD EPYC).", "HSE06+SOC single point with band energies (12 atoms, 64 k-points, bands at 3 k-points): 11 min on 32 vCPUs (AMD EPYC).", "Together these used 7.4 vCPU-hours."]}}